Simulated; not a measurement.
{"formula": "SrSc2O4", "space_group": "Pnma", "property": "point defect", "of": {"defect": "interstitial O"}, "method": {"name": "HSE06 supercell at one k-point, with the atoms held where r²SCAN left them after a search in PBEsol, and corrected for its size", "program": "VASP 6.6.1, with our DFT code for the band gap and the permittivities, and pydefect 0.10.1 for the correction"}, "notes": ["Charges from 0 to −2 were calculated, in a supercell of 84 atoms whose images lie 9.6 Å apart. There, at one mean-value k-point, away from Γ, VASP relaxed nine defect structures with PBEsol, and then, with r²SCAN, the best at each charge that the defect held. A relaxation stops, often at its first step in the second functional, once it is predicted to gain under 4 meV more in the first or 8 meV in the second, and that gain is counted. One that runs out of steps may have up to 50 meV left. The size correction (after Kumagai and Oba) uses a static permittivity of 16 to 21 by axis.", "Only its likeliest places were calculated, so a lower one may have been missed. Only the nearest neighbours are listed, so longer bonds may be left out.", "The remaining notes are on the crystal's structure and ground state.", "The gap in r²SCAN is typically 20 to 30% too narrow, by our tests."], "caution": "Some of these results are doubtful; see the notes after them.", "values": {"host_band_gap_eV": 5.15, "stable_charges": [0, -2], "further_charges_may_be_stable": true, "transition_levels": [{"charges": "0/-2", "above_valence_band_eV": 2.91, "below_conduction_band_eV": 2.25}]}, "structure": {"cell": {"a": 9.696, "b": 3.186, "c": 11.295}, "sites": [["Sr", "4c", 0.2447, 0.25, 0.1537], ["Sc", "4c", 0.0697, 0.25, 0.39], ["Sc", "4c", 0.0787, 0.25, 0.8939], ["O", "4c", 0.0745, 0.25, 0.5737], ["O", "4c", 0.2925, 0.25, 0.8403], ["O", "4c", 0.3835, 0.25, 0.5205], ["O", "4c", 0.4782, 0.25, 0.2834]], "relaxed_in": "r²SCAN", "starting_structure": "a calculated one from the Alexandria database"}, "ground_state": {"method": "r²SCAN", "program": "our DFT code", "energy_above_hull_meV_per_atom": 0, "magnetic_order": "none"}, "notes_on_the_results": {"notes": ["VASP then ran HSE06 on three of the defect's structures and on the perfect cell, with the atoms held. Those are the states that were stable in r²SCAN or might become so, and the hybrid hasn't tested any other charge. The valence-band top is the perfect cell's highest level, moved by r²SCAN's step from its k-point to the true top, and the gap of 5.2 eV is HSE06's by our DFT code.", "As the Fermi level rises through the gap, the defect's charge goes from 0 to −2. (0/−2) lies 2.91 eV above the valence-band top and 2.25 eV below the conduction-band bottom. It takes more than one electron at once (negative U), and there the charge −1 lies 0.15 eV higher. No positive state was found to be stable in the gap.", "Counting from the valence-band top, the study from r²SCAN's energies, in the same gap, has (0/−2) at 2.78 eV.", "At a charge of −2, it has 3 Sc at 2.18 Å, 3 O at 2.31 to 2.42 Å and 2 Sr at 2.36 Å, and one O atom has moved 1.1 Å away from it. At a charge of 0, it has 1 O at 1.47 Å.", "At a charge of 0, HSE06 leaves a force of 0.9 eV/Å, net of any in the perfect cell, on an atom, so that state might gain up to some tenths of an eV by relaxing.", "No run was made at a positive charge, since the search stops where PBEsol shows no level of the defect's own for more holes, so such a state isn't ruled out.", "HSE06 often makes so wide a gap too narrow, by a few tenths of an eV or, in the widest, by over 2 eV, so levels may lie further from one edge or both than is given, and one just inside the true gap may be missed.", "The remaining notes are on the crystal's structure and ground state.", "Only estimates put some other structures of this formula higher, so one may still be lower. They rest partly on a stored DFT result in ABINIT's r²SCAN, shifted by a fit to the scale of our DFT code's r²SCAN, and partly on a structure that a learned potential relaxed, and DFT didn't."], "on_the_method": {"known_error": "This sort of defect wasn't checked systematically, but donors' levels deeper than 0.1 eV were 0.3 eV from measured ones on average, and anion vacancies' 0.5 eV."}}, "run_times": {"this_property": ["Our DFT code, r²SCAN single point (28 atoms, 24 k-points): 12 s on 4 vCPUs (AMD EPYC).", "Our DFT code, HSE06 single point with band energies (28 atoms, 24 k-points, bands at 1 k-point): 1.9 min on 16 vCPUs (AMD EPYC).", "Our DFT code, r²SCAN single point with band energies (28 atoms, 81 k-points, bands at 4 k-points): 7 s on 16 vCPUs (AMD EPYC).", "Our DFT code, r²SCAN DFPT Γ-point phonons, permittivity and Born charges with their ground state (28 atoms, 24 k-points, further k-points of its own for the field's response): 60 s on 16 vCPUs (AMD EPYC).", "pydefect, finite-size charge corrections, 8 runs: 2 to 3 s each on 4 vCPUs (AMD EPYC), summing to 22 s.", "Its runs, timed or not, include those on the perfect crystal, and the semilocal search for the defect's structures."]}}